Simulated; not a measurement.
{"formula": "Cd3ZnO4", "space_group": "P-43m", "property": "infrared spectrum", "method": {"name": "r²SCAN, from the harmonic vibrations at Γ and the Born charges", "program": "dft", "known_error": "In our tests of r²SCAN on 200 measured infrared and Raman lines of 41 crystals, half of the frequencies were within 1.6% and nine in ten within 7%, soft ones worst, but no intensity was compared with a measurement."}, "notes": ["By symmetry, the optical modes are A1 + E, seen in Raman spectra alone; 4T2, seen in both Raman and infrared spectra; and 2T1, seen in neither.", "Only a few kinds of bond are examined in naming a mode's motion, so it may also stretch others.", "The lines are at their harmonic, transverse frequencies. Stability away from Γ wasn't calculated. Intensities are areas, averaged over directions and for a mole of the formula as it's written. A relative one has the largest as 100, and is null where symmetry forbids the line. Only the main shares of the kinetic energy are given.", "The remaining notes are on the crystal's structure and ground state.", "The gap of an oxide of Zn, Cd, In or tetravalent Sn in r²SCAN is often half the real one."], "caution": "Some of these results are doubtful; see the notes after them.", "structure": {"cell": {"a": 4.935}, "sites": [["Cd", "3c", 0, 0.5, 0.5], ["Zn", "1a", 0, 0, 0], ["O", "4e", 0.2317, 0.2317, 0.2317]], "relaxed_in": "r²SCAN", "starting_structure": "a calculated one from the Alexandria database"}, "values": {"infrared_active_lines": 4, "strongest_line_cm-1": null}, "ground_state": {"method": "r²SCAN", "program": "dft", "energy_above_hull_meV_per_atom": 85, "magnetic_order": "none"}, "notes_on_the_results": {"notes": ["In r²SCAN the least direct gap is only 0.20 eV, under our limit of 0.3 eV, below which the response to a field may not be converged. So the spectrum's numbers are only as calculated, and none but the number of lines counts as a value.", "The Born charges, as means over directions and each element's atoms, are 2.36 for Cd, 2.26 for Zn and −2.33 for O. A flat surface's strongest phonon polariton, at which the permittivity is −1, lies at 452 cm⁻¹.", "The remaining notes are on the crystal's structure and ground state.", "Another structure of this formula, one from Alexandria in space group Pmn2_1, lies 22 meV per atom below the crystal."]}, "run_times": {"this_property": ["r²SCAN DFPT Γ-point phonons, permittivity and Born charges with their ground state (8 atoms, 500 k-points, 18×18×18 k-mesh for the density and further k-points of its own for the field's response): 44 s on 16 vCPUs (AMD EPYC)."]}}